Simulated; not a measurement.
{"formula": "K2TiO3", "space_group": "Cmcm", "property": "point defect", "of": {"defect": "interstitial Ti"}, "method": {"name": "r²SCAN supercell at one k-point, searched from several starting structures in PBEsol, corrected for its size, and set against HSE06's band edges", "program": "VASP 6.6.1, with our DFT code for the band edges and the permittivity, and pydefect 0.10.1 for the correction"}, "notes": ["Charges from +4 to −2 were calculated, in a supercell of 72 atoms whose images lie 10.0 Å apart. There, at one mean-value k-point, away from Γ, VASP relaxed 25 defect structures with PBEsol, and then, with r²SCAN, the best at each charge that the defect held. A relaxation stops, often at its first step in the second functional, once it is predicted to gain under 4 meV more in the first or 8 meV in the second, and that gain is counted. One that runs out of steps may have up to 50 meV left. The size correction (after Kumagai and Oba) uses a static permittivity of 7 to 24 by axis.", "Each charge's spin was chosen at a k-point that splits degenerate levels, and in PBEsol unless another came close there, so a higher one may be the true one. Only its likeliest places were calculated, so a lower one may have been missed. Only the nearest neighbours are listed, so longer bonds may be left out.", "The remaining notes are on the crystal's structure and ground state.", "In a wide-gap oxide of Ti, V, Nb, Ta, Mo or W, the gap in r²SCAN is typically 0 to 15% below the measured edge of absorption, by our tests."], "caution": "Some of these results are doubtful; see the notes after them.", "values": {"stable_charges": null, "transition_levels": null, "formation_energy_with_fermi_level_at_valence_band_top_eV": null, "formation_energy_with_fermi_level_in_mid_gap_eV": null}, "structure": {"cell": {"a": 10.029, "b": 6.955, "c": 5.446}, "sites": [["K", "8g", 0.1624, 0.1482, 0.25], ["Ti", "4c", 0, 0.5852, 0.25], ["O", "4c", 0, 0.8379, 0.25], ["O", "8e", 0.3737, 0, 0]], "relaxed_in": "r²SCAN", "starting_structure": "a calculated one from the Materials Project"}, "ground_state": {"method": "r²SCAN", "program": "our DFT code", "energy_above_hull_meV_per_atom": 0, "magnetic_order": "none"}, "notes_on_the_results": {"notes": ["The band edges are HSE06's, by our DFT code, 5.2 eV apart. Aligned by the mean electrostatic potential, HSE06's valence-band top lies 0.69 eV below r²SCAN's, and its conduction-band bottom 0.54 eV above r²SCAN's, whose gap is 3.96 eV with the supercell's settings. Unless it is said below, a deep level stays put while those edges move, so its depth changes by that edge's shift.", "The defect's levels aren't settled, since at a charge of +4 and −2 the whole cell rearranged. Started from the same rearrangement, the perfect supercell gains nothing that matters in PBEsol, so the rearrangement is the defect's own, and reaches too far for this cell.", "The study goes on without counting those runs of the defect, so none of the numbers below is settled. That leaves no calculated state at a charge of −2, though one there may be stable. It may lie far lower, so any formation energy below may be far too high, and any charge beyond those that were calculated is a guess. As the Fermi level rises through the gap, the defect's charge goes from +4 to +3, then +2, then +1, then 0, then −1. (+4/+3) lies 2.50 eV above the valence-band top and 2.69 eV below the conduction-band bottom. (+3/+2) lies 3.17 eV above the valence-band top and 2.03 eV below the conduction-band bottom. (+2/+1) lies 3.95 eV above the valence-band top and 1.24 eV below the conduction-band bottom. (+1/0) lies 4.61 eV above the valence-band top and 0.58 eV below the conduction-band bottom. (0/−1) lies 4.72 eV above the valence-band top and 0.47 eV below the conduction-band bottom.", "At a charge of +4, it has 4 O at 1.75 to 1.87 Å, and one K atom has moved 1.5 Å away from it. At a charge of +3, with one unpaired electron and 83% of the atoms' spin on one Ti, it has 4 O at 1.88 to 2.02 Å, and one K atom has moved 1.4 Å away from it. At a charge of +2, with two unpaired electrons and 64% of the atoms' spin on one Ti, it has 4 O at 1.96 to 2.06 Å, and one K atom has moved 1.3 Å away from it. At a charge of +1, with three unpaired electrons and 45% of the atoms' spin on one Ti, it has 4 O at 1.96 to 2.05 Å, and one K atom has moved 1.3 Å away from it. At a charge of 0, with two unpaired electrons and 74% of the atoms' spin on one Ti, it has 2 O at 1.92 Å.", "Formation energy, not settled: 1.13 eV with the Fermi level in mid-gap (−9.16 eV at the valence-band top and 4.61 eV at the conduction-band bottom), under the conditions of growth that favour the defect most, with a chemical potential, counted from the element at 0 K, of −0.45 eV for Ti, in equilibrium with elemental K and solid TiO from the Materials Project. Under the conditions that favour it least, it costs 8.76 eV more. Where the energy is below zero, the defect would form until it had moved the Fermi level.", "At a charge of +4 the defect can capture an electron from the conduction-band bottom, which frees 2.69 eV. Its luminescence isn't settled, since its levels aren't, so these numbers are only for information. The atoms then move, by 3.8 amu^½ Å in mass-weighted distance, and give 1.07 eV to phonons, so the emission peaks at 1.62 eV. Of that relaxation, 0.38 eV is the correction for the cell's size, mostly for the ions' polarisation beyond it. The motion and its forces are only those within the cell. By the forces that set off that motion, the phonons' mean energy is 52 meV, and so the Huang–Rhys factor is 21. That makes the band 0.56 eV wide at half its height in the cold, and 0.64 eV at 300 K. The two states' parabolas cross 0.61 eV up, which is the classical barrier to capture without light. Any error in HSE06's gap passes into these energies.", "At a charge of +4 and −2 at least one starting structure didn't settle, or rearranged the whole cell, and is left out. Where Ti has a partly filled d or f shell, its levels are less sure, since r²SCAN misplaces such a shell. The spin isn't settled, since with one unpaired electron the charge of +1 lies only about 0.10 eV higher than with three.", "These further numbers aren't settled. States at a charge of +4 and −2 aren't counted, since the whole cell rearranged. If they are counted, then by r²SCAN's own states, at +4, +3, +2, +1, 0, −1 and −2, (+4/+3) lies 2.04 eV below the conduction-band bottom, and (−1/−2) lies 0.45 eV below the conduction-band bottom. The formation energy in mid-gap is then 0.57 eV, under the conditions of growth that favour the defect most."], "on_the_method": {"known_error": "This sort of defect wasn't checked systematically, but donors' levels deeper than 0.1 eV were 0.4 eV from measured ones on average, and anion vacancies' 0.6 eV; formation energies were 0.5 eV off for Schottky and Frenkel pairs, nearly all in halides, and a like calculation of neutral oxygen vacancies was 0.8 eV off."}}, "run_times": {"this_property": ["Our DFT code, r²SCAN single point (12 atoms, 75 k-points): 8 s on 4 vCPUs (AMD EPYC).", "Our DFT code, HSE06 single point with band energies (12 atoms, 36 k-points, bands at 2 k-points): 36 s on 16 vCPUs (AMD EPYC).", "Our DFT code, r²SCAN single point with band energies (12 atoms, 90 k-points, bands at 4 k-points): 8 s on 4 vCPUs (AMD EPYC).", "Our DFT code, r²SCAN DFPT Γ-point phonons, permittivity and Born charges with their ground state (12 atoms, 75 k-points, further k-points of its own for the field's response): 27 s on 16 vCPUs (AMD EPYC).", "pydefect, finite-size charge corrections, 33 runs: 2 to 3 s each on 4 vCPUs, summing to 71 s.", "Its runs, timed or not, include those on the perfect crystal, and any on an element, but not those behind its hull of competing phases."]}}